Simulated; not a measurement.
{"formula": "AuRhS2", "space_group": "R-3m", "property": "surface energy and band edges", "of": {"face": "(0 1 -1 5)", "termination": "half a plane of Au, with S at 1.12 Å beneath it as cut"}, "method": {"name": "r²SCAN on a slab, with HSE06 for the band edges that are marked so", "program": "dft", "known_error": "In our tests on ten faces, ionisation energies were on average 0.4 eV off in HSE06 and 0.8 in r²SCAN, and up to 1.1 and 1.7 too low (MgO), and seven faces' affinities 0.3 and 0.4 eV off on average, and up to 0.9 and 1.2; the surface energy is untested."}, "notes": ["The cut leaves half of one plane on each side, and a face that ends in a whole plane can have very different values.", "The cut breaks 6.5 Rh–S (2.37 Å) and 3.3 Au–S (2.30 Å) bonds per nm², for the two new faces together.", "The slab is bare and stoichiometric. A learned potential (PET-OMat) chose its cut and starting positions, from which r²SCAN relaxed it, with its middle held. A reconstruction may have been missed.", "The values leave out spin–orbit coupling."], "caution": "Some of these results are doubtful; see the notes after them.", "structure": {"cell": {"a": 3.548, "c": 20.897}, "sites": [["Au", "3a", 0, 0, 0], ["Rh", "3b", 0, 0, 0.5], ["S", "6c", 0, 0, 0.1099]], "relaxed_in": "r²SCAN", "starting_structure": "a calculated one from the Open Quantum Materials Database", "slab": {"atoms": 72, "thickness_A": 22.3, "surface_cell": {"a": 7.1, "b": 8.83, "gamma": 78.4}}}, "values": {"surface_energy_J_per_m2": 0.87, "ionisation_energy_eV": 5.73, "electron_affinity_eV": 4.81, "ionisation_energy_hse06_eV": 6.08, "electron_affinity_hse06_eV": 4.47, "gap_at_face_eV": 0.92, "tensile_surface_stress_averaged_over_directions_N_per_m": 0.6, "outer_atoms_move_out_from_slab_middle_A": {"Au": -1.16}}, "ground_state": {"method": "r²SCAN", "program": "dft", "energy_above_hull_meV_per_atom": 0, "magnetic_order": "none"}, "notes_on_the_results": {"notes": ["Relaxing moves Au atoms by up to 1.3 Å, so the values are of a face that has rearranged, and may no longer end as it was cut.", "The band edges in HSE06 rest on its gap for the crystal, of 1.61 eV. In our tests on eight semiconductors of Ru or Ir, HSE06's gaps were 0.3 eV wider than measured on average, and r²SCAN's were the nearer in six.", "Another cut of this face, which the learned potential puts about as low or lower, wasn't calculated to the end or failed a check.", "The remaining notes are on the crystal's structure and ground state.", "At its size, the gap in r²SCAN is typically 20 to 40% too narrow, by our tests, and can be under half the real one."]}, "run_times": {"this_property": ["The learned potential PET-OMat, first guess at the structure, which DFT may not use (4 atoms): 8 s on 4 vCPUs (Intel Xeon).", "The learned potential PET-OMat, screening and relaxations of candidate slabs, 3 runs (at most 128 atoms): from 27 s (1 face) to 3.0 min (12 faces) on 16 vCPUs, summing to 4.4 min.", "r²SCAN relaxation in a fixed cell, 6 runs (cell with vacuum): from 12 s (20 atoms, 15 k-points, 6 steps) to 79 s (72 atoms, 12 k-points, 5 steps) on 16 vCPUs (AMD EPYC), summing to 3.3 min.", "r²SCAN single point, 8 runs: from 8 s (4 atoms, 180 k-points) to 64 s (4 atoms, 3,024 k-points) on 4 vCPUs (AMD EPYC), summing to 3.0 min.", "r²SCAN single point, 8 runs (cell with vacuum): from 14 s (28 atoms, 20 k-points) to 2.5 min (36 atoms, 112 k-points) on 16 vCPUs (AMD EPYC), summing to 5.8 min.", "r²SCAN single point with band energies, 3 runs (cell with vacuum): from 27 s (28 atoms, 32 k-points, bands at 28 k-points) to 1.8 min (72 atoms, 16 k-points, bands at 20 k-points) on 16 vCPUs (AMD EPYC), summing to 2.9 min.", "r²SCAN single point with band energies, 2 runs (4 atoms, bands at 1 k-point): 4 s (100 k-points) and 5 s (256 k-points) on 4 vCPUs (AMD EPYC).", "HSE06 single point with band energies (4 atoms, 256 k-points, bands at 4 k-points): 20 s on 16 vCPUs (AMD EPYC).", "HSE06 single point, 3 runs (cell with vacuum): from 35 s (20 atoms, 15 k-points) to 2.6 min (48 atoms, 6 k-points) on 16 vCPUs (AMD EPYC), summing to 3.8 min.", "Together these used 5.7 vCPU-hours.", "These runs were for 4 cuts of its faces together."]}}